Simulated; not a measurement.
{"formula": "Li3In2(PO4)3", "space_group": "R-3", "property": "band gap", "method": {"name": "HSE06, without phonons or spin–orbit coupling, but for the values that name the coupling", "program": "dft"}, "notes": ["HSE06's band edges were sought on its k-mesh, at points where the ground state's bands lie at or near their edges, and where its own levels pointed to a narrower gap. So a place that symmetry doesn't fix is usually taken from those bands, and is only rough.", "Coordinates of k are in the reciprocal axes of the conventional cell."], "structure": {"cell": {"a": 8.535, "c": 23.322}, "sites": [["Li", "18f", 0.0193, 0.3781, 0.2137], ["In", "6c", 0, 0, 0.1544], ["In", "6c", 0, 0, 0.3539], ["P", "18f", 0.0007, 0.7033, 0.2489], ["O", "18f", 0.0051, 0.7988, 0.3033], ["O", "18f", 0.0652, 0.8388, 0.5878], ["O", "18f", 0.0783, 0.5684, 0.8654], ["O", "18f", 0.0931, 0.5645, 0.563]], "relaxed_in": "r²SCAN", "starting_structure": "a calculated one from the Materials Project"}, "values": {"band_gap_eV": 5.92, "gap_type": "indirect", "valence_top_at": "near k = (0.43, −0.39, 1.34)", "conduction_bottom_at": "Γ", "least_direct_gap_eV": 5.96, "least_direct_gap_at": "Γ", "band_gap_with_spin_orbit_eV": 5.92}, "ground_state": {"method": "r²SCAN", "program": "dft", "energy_above_hull_meV_per_atom": 8, "band_gap_eV": 4.75, "magnetic_order": "none"}, "notes_on_the_results": {"notes": ["Spin–orbit coupling doesn't change the gap in r²SCAN on this structure, and so is taken not to change HSE06's."], "on_the_method": {"known_error": "In our tests on crystals other than halides to which it gave 4 to 6 eV, HSE06 missed 14 measured band gaps by 0.4 eV on average, nearly always too narrow, and 28 edges of absorption by as much, either way."}}, "run_times": {"this_property": ["HSE06 single point with band energies (40 atoms, 16 k-points, bands at 3 k-points): 40 s on 16 vCPUs (AMD EPYC).", "r²SCAN+SOC single point with band energies (40 atoms, 25 k-points, with a search for the band edges over many further k-points): 36 s on 16 vCPUs (AMD EPYC).", "Together these used 20 vCPU-minutes.", "Of these, the runs added for a study of the band edges with spin–orbit coupling (methods run: r²SCAN+SOC) used 9.6 vCPU-minutes.", "A calculation may also rest on runs that weren't added for it."]}}